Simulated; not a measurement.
{"formula": "HgWO4", "space_group": "C2/c", "property": "Bader charges", "method": {"name": "r²SCAN, with Bader's analysis of the density", "program": "our DFT code", "known_error": "In our tests on over 100 crystals, our DFT code's and VASP's mean charges of an element differed by 0.01 e in the median, and by about 0.3 e at most, in perchlorates, where our DFT code's match a calculation with all the electrons."}, "notes": ["Sites are numbered by element in the order of the structure's list, and are given only where an element's atoms differ by 0.05 e or more.", "A Bader charge is not an oxidation state: in a salt it's usually smaller, and in an alloy it also counts how the atoms share the space.", "Our own script averages the atoms' charges, and gives any maximum of the density on a bond between two like atoms of a non-metal or metalloid to those atoms.", "The values leave out spin–orbit coupling.", "The remaining notes are on the crystal's structure and ground state.", "The gap in r²SCAN is typically 20 to 30% too narrow, by our tests."], "values": {"mean_charges_e": {"Hg": 1.2, "W": 3.04, "O": -1.06}, "charges_of_unlike_sites_e": {"O1": -1.13, "O2": -0.99}, "mean_basin_volumes_Å3": {"Hg": 19.1, "W": 9.4, "O": 13.4}}, "structure": {"cell": {"a": 11.376, "b": 6.074, "c": 5.146, "beta": 112.59}, "sites": [["Hg", "4c", 0.25, 0.25, 0], ["W", "4e", 0, 0.1879, 0.25], ["O", "8f", 0.0962, 0.0918, 0.0301], ["O", "8f", 0.1152, 0.3649, 0.4734]], "relaxed_in": "r²SCAN", "starting_structure": "a measured one from the Crystallography Open Database"}, "ground_state": {"method": "r²SCAN", "program": "our DFT code", "energy_above_hull_meV_per_atom": 0, "magnetic_order": "none"}, "run_times": {"this_property": ["Our DFT code, r²SCAN single point with Bader charges (12 atoms, 216 k-points): 21 s on 4 vCPUs (AMD EPYC)."]}}